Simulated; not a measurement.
{"formula": "KNiFeF6", "space_group": "P312", "property": "magnetic ordering temperature, exchange couplings and magnons", "method": {"name": "r²SCAN+U (U = 2.4 eV on Ni and 2.5 eV on Fe) fit to collinear orders' energies, with a classical Monte Carlo", "program": "The DFT code and UppASD 6.0.2", "known_error": "On oxides and fluorides with a U it was mostly too low, and came within a quarter of the measured ordering temperature for 7 of 9 in our first test but only 1 of 11 in a second, where it gave 0.1 to 2 times the measured one, and it was far too high for a ferromagnetic iodide."}, "notes": ["These values belong to the calculated collinear order, which may well not be the real one, and another order would have others.", "The couplings are from the energies of collinear orders, with the relaxed crystal held. 14 runs were made, in cells of up to 18 atoms. The k-meshes have 36 to 81 points.", "The model leaves out anisotropy, which can hold a collinear order against a small gain.", "The Curie–Weiss temperature is much rougher than an ordering temperature, and can have the wrong sign where couplings compete.", "A coupling's neighbours are the number of such pairs that an atom of its first site has, on average.", "With a U the couplings and magnons may still be too strong. Classical spins order too low, which can hide that in the temperature.", "The remaining notes are on the crystal's structure and ground state.", "In our tests on five chlorides and bromides, the gap in r²SCAN with a U was up to 1.5 eV too narrow. We have tested no fluoride, whose gap may be several eV too narrow.", "r²SCAN+U can choose the wrong magnetic order, or give one to a crystal that really has none."], "caution": "Some of these results are doubtful; see the notes after them.", "structure": {"cell": {"a": 5.276, "c": 5.699}, "sites": [["K", "1a", 0, 0, 0], ["Ni", "1d", "1/3", "2/3", 0.5], ["Fe", "1f", "2/3", "1/3", 0.5], ["F", "6l", 0.3795, 0.0089, 0.6892]], "relaxed_in": "r²SCAN+U (U = 2.4 eV on Ni and 2.5 eV on Fe)", "starting_structure": "a calculated one from the Alexandria database"}, "values": {"curie_temperature_K": null, "mean_field_temperature_K": null, "curie_weiss_temperature_K": -6.2, "model_keeps_the_order": false, "magnon_bandwidth_meV": null, "mean_spins_with_what_they_induce_μB": {"Ni": 2.0, "Fe": 5.0}, "chief_couplings": [{"pair": "Ni–Fe", "distance_Å": 3.05, "neighbours": 3, "spins": "opposed", "J_meV": -0.67}, {"pair": "Ni–Fe", "distance_Å": 6.09, "neighbours": 3, "spins": "opposed", "J_meV": -0.01}, {"pair": "Ni–Ni", "distance_Å": 5.28, "neighbours": 6, "spins": "parallel", "J_meV": -0.01}, {"pair": "Fe–Fe", "distance_Å": 5.28, "neighbours": 6, "spins": "parallel", "J_meV": -0.03}, {"pair": "Fe–Fe", "distance_Å": 5.7, "neighbours": 2, "spins": "parallel", "J_meV": -0.01}]}, "ground_state": {"method": "r²SCAN+U", "program": "dft", "energy_above_hull_meV_per_atom": 20, "magnetic_order": "ferrimagnetic", "kind_of_order_is_decided_in_this_method": false}, "notes_on_the_results": {"notes": ["They are fitted to E = −Σ J e·e over pairs of unit vectors, so a positive J favours parallel spins. There are 7 couplings, out to 6.5 Å, which take in those of longer bonds. Of the couplings, 2 are too small to tell from none, and taken as none. The fit misses the energies by 0.00 meV per spin, where those energies span 2.1 meV per spin.", "All of one atom's couplings add up to: Ni +1.98, Fe +1.83 meV. In such a sum each counts as positive where it favours this order. In the model, parallel spins lie 2.0 meV per spin above this order, with the structure held.", "Cooled in UppASD, the model ends in another collinear order, 0.01 meV per spin below this order. That gain is 1.3% of the cooled state's energy. In that state the Fe–Fe pairs at 5.70 Å that are parallel in this order have a mean cosine of −1.00.", "In a classical Monte Carlo (UppASD) the cooled state orders at 3.1 K, against 7.5 K in mean field. Since that state isn't the collinear order that was calculated, neither of its temperatures is given as a value. In one direction its order has next to no stiffness, since its layers or chains are hardly coupled or since couplings cancel, and a lone layer or chain of such spins never quite orders. So the Monte Carlo's figure is only an estimate: the temperature at which the order spreads across the finite sample that was simulated, or across one of its layers. Whether and where the real crystal orders would depend on its anisotropy and on quantum fluctuations, which are left out. In a ferrimagnet the Curie–Weiss temperature describes only the susceptibility far above the transition, and says little about the transition itself.", "With the same couplings, quantum spins that all had one S would have mean-field and Curie–Weiss temperatures (S + 1)/S times as large as these classical ones. But the model's moments differ in size, and if the real spins do too, no such factor holds.", "The remaining notes are on the crystal's structure and ground state.", "The magnetic order is undecided, since the lowest states are too close to rank with confidence."]}, "run_times": {"this_property": ["r²SCAN+U single point, 14 runs (spin-polarised): from 12 s (9 atoms, 81 k-points) to 60 s (18 atoms, 36 k-points) on 4 vCPUs (Intel Xeon), summing to 7.6 min.", "UppASD, classical Heisenberg Monte Carlo temperature scan with the model's ground state (2 spins and 13 couplings per cell, supercells of some thousands of spins): 62 s on 16 vCPUs (AMD EPYC).", "Together these used 47 vCPU-minutes."]}}